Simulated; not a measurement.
{"formula": "KGeAs", "space_group": "P6_3mc", "property": "refractive index and optical absorption", "method": {"name": "r²SCAN+rVV10 by independent particles, moved to HSE06's gap, without excitons, local fields, phonons or spin–orbit coupling", "program": "dft", "known_error": "In our tests on 54 crystals with direct gaps over 1.2 eV, it missed the refractive index measured below the gap by 3% on average, while Abbe numbers were about a quarter too high, and absorption near the edge was often only half the measured."}, "caution": "Some of these results are doubtful; see the notes after them.", "values": {"refractive_index_at_long_wavelengths": 3.05, "electronic_permittivity": 9.29, "refractive_index_at_589_nm": 3.68, "refractive_index_at_589_nm_by_polarisation": {"across c": 4.0, "along c": 2.95}, "birefringence_at_long_wavelengths": 0.413, "birefringence_at_589_nm": 1.058, "abbe_number": null, "onset_of_direct_absorption_at_1_per_μm_eV": 1.23, "onset_above_band_gap_eV": 0.3, "onset_of_direct_absorption_at_10_per_μm_eV": 2.28, "direct_absorption_at_589_nm_per_μm": 7.8, "efficiency_of_an_ideal_solar_cell_0.5_μm_thick_by_direct_absorption_percent": 22.9}, "structure": {"cell": {"a": 3.873, "c": 12.36}, "sites": [["K", "2b", "1/3", "2/3", 0], ["Ge", "2a", 0, 0, 0.2078], ["As", "2b", "1/3", "2/3", 0.3046]], "relaxed_in": "r²SCAN+rVV10", "starting_structure": "a calculated one, made by putting other elements into a structure from the Materials Project or the Crystallography Open Database and relaxing it with the learned potential PET-OMat"}, "ground_state": {"method": "r²SCAN+rVV10", "program": "dft", "energy_above_hull_meV_per_atom": 25, "magnetic_order": "none"}, "notes_on_the_results": {"notes": ["Every transition is moved up by 0.25 eV, which makes the least direct gap 0.94 eV, as in HSE06. That is also its band gap, to within 0.02 eV.", "The transition across r²SCAN+rVV10's least direct gap, at Γ, is allowed: its Kane energy 2|p|²/m is 1.72 eV, as a mean over polarisations (0.00 across c and 5.2 along c).", "Some polarisation reaches 1 per μm at 0.96 eV, and at 1.83 eV all of them do, a spread of 0.86 eV. By axis, it is first reached at 1.83 eV across c and 0.96 eV along c.", "Up to 8 eV, the mean ε₂, smoothed by 0.1 eV, has peaks of 18 at 3.9 eV and 10 at 5.2 eV.", "Light of 589 nm lies above the direct gap, so the index there is the real part of a complex one, which we haven't tested and which can change fast with the wavelength. The mean index rises by 0.0716 from 656 to 486 nm, for an Abbe number of 37.4, which doesn't count, since the crystal absorbs at or near those wavelengths.", "Sunlight (AM1.5G) offers 52.0 mA/cm² above the band gap of 0.92 eV, of which a film 500 nm thick on a mirror, with no reflection at its front, absorbs 39.7. With only the radiative loss of a perfect absorber with that gap, a film's efficiency would be 22.9%.", "The onsets share the error of HSE06's gap. In our tests on 27 semiconductors to which it gave under 1 eV, HSE06 missed the measured gap by 0.2 eV on average.", "The remaining notes are on the crystal's structure and ground state.", "At its size, the gap in r²SCAN+rVV10 is typically 20 to 40% too narrow, by our tests, and can be under half the real one."]}, "run_times": {"this_property": ["HSE06 single point with band energies (6 atoms, 147 k-points, bands at 4 k-points): 36 s on 16 vCPUs (Intel Xeon).", "r²SCAN+rVV10 single point with independent-particle optics (6 atoms, 243 k-points, 68 bands, k·p interpolation between the k-points): 65 s on 4 vCPUs (Intel Xeon).", "r²SCAN+rVV10 single point with independent-particle optics (6 atoms, 243 k-points, 1 k-point for the optics, 10 empty bands): 22 s on 4 vCPUs (Intel Xeon).", "Together these used 15 vCPU-minutes."]}}